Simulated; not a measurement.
{"formula": "Sc6Fe2Zn", "space_group": "Immm", "property": "plasma frequency and Fermi velocity", "method": {"name": "r²SCAN", "program": "The DFT code and BoltzTraP2 26.3.1", "known_error": "In our tests on 28 metals, its plasma frequencies missed the measured ones by 13% in the median and were mostly too high, most of all in the magnets Fe and FeSn, at 1.7 and 2.6 times the measured."}, "notes": ["BoltzTraP2 interpolated the bands from 1879 irreducible k-points. The sums over the Fermi surface are at 300 K, without spin–orbit coupling. The plasma frequency is Drude's, unscreened. All electrons are taken to have one mean free path λ, which isn't calculated. Correlations that make electrons heavier are left out.", "These are the figures of the magnetic order that is given, and can change much with that order.", "The remaining notes are on the crystal's structure and ground state.", "r²SCAN puts the magnetic metals Cr, Fe and Co too low in energy beside many of their compounds, so one that has been made can seem unstable, most of all where that element is among its competing phases.", "r²SCAN can give a metal moments that are too large, or that the real one lacks, and can choose the wrong order."], "values": {"plasma_frequency_eV": 1.65, "rms_fermi_velocity_1e5_m_per_s": 1.55, "resistivity_times_mean_free_path_1e-16_ohm_m2": 30.8, "lowest_plasma_frequency_eV": 1.37, "highest_plasma_frequency_eV": 2.07, "resistivity_times_mean_free_path_along_best_axis_1e-16_ohm_m2": 19.7, "resistivity_times_mean_free_path_along_worst_axis_1e-16_ohm_m2": 43.3, "spin_polarisation_of_current_percent": 18}, "structure": {"cell": {"a": 8.922, "b": 8.736, "c": 9.285}, "sites": [["Sc", "8l", 0, 0.3003, 0.241], ["Sc", "8m", 0.2081, 0, 0.1815], ["Sc", "8n", 0.2778, 0.3179, 0], ["Fe", "4g", 0, 0.1313, 0], ["Fe", "4i", 0, 0, 0.3817], ["Zn", "2b", 0, 0.5, 0.5], ["Zn", "2d", 0.5, 0, 0.5]], "relaxed_in": "r²SCAN", "starting_structure": "a calculated one from the Alexandria database"}, "ground_state": {"method": "r²SCAN", "program": "dft", "energy_above_hull_meV_per_atom": 70, "magnetic_order": "ferromagnetic"}, "notes_on_the_results": {"notes": ["The plasma frequency is 2.07 eV along a, 1.40 along b and 1.37 along c, with a root mean square of 1.65.", "The resistivity times λ is 19.7 × 10⁻¹⁶ Ω m² along a, 42.6 along b and 43.3 along c, with a harmonic mean of 30.8.", "The mean plasma frequency is 1.27 eV for the majority spin and 1.06 eV for the minority spin, which add in squares. In these sums the two spins have 0.38 and 0.49 states per eV and atom, with root-mean-square velocities of 1.81 and 1.32 × 10⁵ m/s. With one relaxation time, the current's spin polarisation is 18%, in favour of the majority spin."]}, "run_times": {"this_property": ["r²SCAN single point with band energies, 13 runs (18 atoms, 256 k-points, spin-polarised): from 43 s (bands at 46 k-points) to 2.1 min (bands at 470 k-points) on 16 vCPUs (AMD EPYC), summing to 20 min.", "BoltzTraP2, band interpolation and Boltzmann transport, 5 runs (18 atoms, 24 bands): from 6 s (46 irreducible k-points) to 39 s (1,879 irreducible k-points) on 4 vCPUs (AMD EPYC), summing to 72 s.", "Together these used 5.5 vCPU-hours."]}}